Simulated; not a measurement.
{"formula": "CoPO3F·3H2O", "space_group": "P-1", "property": "surface energy and band edges", "of": {"face": "(0 1 0)", "termination": "H, with H at 0.09 Å and F at 0.27 Å beneath it as cut"}, "method": {"name": "r²SCAN+U+rVV10 (U = 2.3 eV on Co) on a slab, with HSE06 for the band edges that are marked so", "program": "dft", "known_error": "Magnets with a gap are untested, and on ten faces of other crystals ionisation energies were on average 0.8 eV too low in r²SCAN and 0.4 eV off in HSE06, and up to 1.7 and 1.1 too low. No slab in those tests had a U."}, "notes": ["The slab was started in the crystal's magnetic order, and no other was tried at the face.", "Layers, chains or molecules can stay where the learned potential left them, with forces under the limit, so the outer atoms' moves are unsure.", "The moments are sizes, for each element's outermost atoms, however deep those lie. Each is within a sphere whose radius is about 0.4 of its atom's shortest bond, so a change in that bond at the face changes the value by that alone.", "The cut breaks only hydrogen bonds, 8.4 H···O (1.75 to 1.81 Å) per nm², for the two new faces together.", "In the slab's middle, the orbitals that have a U started from the crystal's own filling. Near its faces they went on from a thinner slab's, which had started from that too. The free atoms were slightly shaken. The outer ions' other fillings weren't searched, and one may lie lower.", "The slab is bare and stoichiometric. A learned potential (PET-OMat) chose its cut and starting positions, from which r²SCAN+U+rVV10 relaxed it, with its middle held. A reconstruction may have been missed.", "The remaining notes are on the crystal's structure and ground state.", "In our tests on oxides, the gap in r²SCAN with a U missed measured ones by 0.5 eV on average, and was about as often too wide as too narrow.", "r²SCAN+U+rVV10 can choose the wrong magnetic order, or give one to a crystal that really has none."], "caution": "Some of these results are doubtful; see the notes after them.", "values": {"surface_energy_J_per_m2": 0.27, "cleavage_energy_meV_per_A2": 33.8, "ionisation_energy_eV": 5.74, "electron_affinity_eV": 2.2, "ionisation_energy_hse06_eV": 6.21, "electron_affinity_hse06_eV": 1.55, "gap_at_face_eV": 3.54, "tensile_surface_stress_averaged_over_directions_N_per_m": 0.2, "outer_atoms_move_out_from_slab_middle_A": {"H": -0.14}, "moment_within_spheres_of_topmost_atoms_μB": {"Co": 2.65}, "their_moment_within_spheres_in_the_crystal_μB": {"Co": 2.65}}, "structure": {"cell": {"a": 4.742, "b": 5.565, "c": 10.159, "alpha": 96.27, "beta": 99.59, "gamma": 92.11}, "sites": [["Co", "1a", 0, 0, 0], ["Co", "1f", 0.5, 0, 0.5], ["H", "2i", 0.0082, 0.7567, 0.3978], ["H", "2i", 0.0299, 0.1952, 0.3833], ["H", "2i", 0.1425, 0.5378, 0.9018], ["H", "2i", 0.2335, 0.5535, 0.4208], ["H", "2i", 0.2548, 0.1773, 0.2864], ["H", "2i", 0.3623, 0.746, 0.8882], ["P", "2i", 0.4332, 0.173, 0.8068], ["O", "2i", 0.1606, 0.7109, 0.8909], ["O", "2i", 0.1922, 0.7195, 0.4517], ["O", "2i", 0.2212, 0.2335, 0.8992], ["O", "2i", 0.2313, 0.2292, 0.3802], ["O", "2i", 0.2959, 0.121, 0.6592], ["O", "2i", 0.3631, 0.02, 0.1511], ["F", "2i", 0.3756, 0.5859, 0.1836]], "relaxed_in": "r²SCAN+U+rVV10 (U = 2.3 eV on Co)", "starting_structure": "a calculated one from the Materials Project", "slab": {"atoms": 90, "thickness_A": 16.6, "surface_cell": {"a": 4.74, "b": 10.16, "gamma": 80.4}}}, "ground_state": {"method": "r²SCAN+U+rVV10", "program": "dft", "energy_above_hull_meV_per_atom": 3, "magnetic_order": "ferrimagnetic"}, "notes_on_the_results": {"notes": ["In HSE06 the crystal and the slab may have their open shells in different states, so its band edges are less sure.", "The remaining notes are on the crystal's structure and ground state.", "Its opposed Co moments are equal, as in an antiferromagnet, and it counts as ferrimagnetic only because no symmetry relates their sites."]}, "run_times": {"this_property": ["The learned potential PET-OMat, first guess at the structure, which DFT may not use (30 atoms): 17 s on 4 vCPUs (AMD EPYC).", "The learned potential PET-OMat, screening and relaxations of candidate slabs, 4 runs: from 3.2 min (at most 96 atoms, 1 face) to 7.6 min (at most 96 atoms, 12 faces) on 16 vCPUs, summing to 24 min.", "r²SCAN+U+rVV10 relaxation in a fixed cell, 13 runs (spin-polarised): from 31 s (30 atoms, 42 k-points, 6 steps) to 11 min (150 atoms, 6 k-points, cell with vacuum, 8 steps) on 16 vCPUs (AMD EPYC), summing to 49 min.", "r²SCAN+U+rVV10 single point, 18 runs (spin-polarised): from 10 s (30 atoms, 50 k-points) to 2.1 min (150 atoms, 8 k-points, cell with vacuum) on 16 vCPUs (AMD EPYC), summing to 15 min.", "r²SCAN+U+rVV10 single point with band energies, 7 runs (spin-polarised): from 9 s (30 atoms, 24 k-points, bands at 1 k-point) to 4.7 min (150 atoms, 8 k-points, bands at 22 k-points, cell with vacuum) on 16 vCPUs (AMD EPYC), summing to 19 min.", "HSE06 single point with band energies (30 atoms, 24 k-points, bands at 3 k-points, spin-polarised): 62 s on 16 vCPUs (AMD EPYC).", "HSE06 single point, 5 runs (spin-polarised, cell with vacuum): from 2.8 min (60 atoms, 6 k-points) to 8.9 min (90 atoms, 6 k-points) on 16 vCPUs (AMD EPYC), summing to 28 min.", "Together these used 36 vCPU-hours.", "These runs were for 5 cuts of its faces together."]}}